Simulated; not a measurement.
{"material": "amorphous SiO₂/largely crystalline HfO₂ with an oxide layer of 50% Mg and 50% W", "family": "dipole layers between amorphous silica and largely crystalline hafnia", "design": {"dopant": "Mg", "codopant": "W", "share": 50}, "added_cations_1e14_per_cm2": {"Mg": 3.63, "W": 3.63}, "method": "Learned potentials made this structure. NEP89 quenched the two films, and PET-MAD relaxed them, and then, with every mass set to 25 u, melted the middle of the stack at 5000 K, held it at 3200 K for 4.5 ps, cooled it to 1400 K in 9 ps and then to 100 K, and relaxed it. r²SCAN at 500 eV (PAW, Γ point, dipole correction) then relaxed it for up to 12 steps, towards 0.12 eV/Å. Atoms tagged 0 stayed where the potentials put them, and those tagged 2 moved as one body. The undoped stacks' and crystalline oxides' values were calculated beforehand in the DFT code, with the same PAW files. A threshold shift is the vacuum step of a blank, which is the same stack with a layer of HfO₂, less this stack's.", "check_against_measurements": "This method missed its check: for six elements, differences between mean shifts were 0.32 V off, where 0.25 was allowed and predicting no change gives 0.44. That supports a large change's direction, and not its size. The other quantities are unchecked. No measured shift was compared for W.", "limits": "There is no silicon channel, gate metal or fixed charge, and the layer was put at the interface by hand. The potentials have no explicit long-range electrostatics. PET-MAD's energies favour large dipoles more than r²SCAN's do, so it probably exaggerates differences between layers. The slab's free faces can set its gap. The melt's height is fixed by an assumed volume for each oxide, which the added thickness mostly repeats.", "note": "This is one small glass. Its step scatters from glass to glass by 0.6 to 1.2 V, depending on the layer, so only the mean of many is a prediction. A state's shares are as the DFT code divides it among the atoms, and another division would give other shares.", "zero_of_the_shifts": "The blank only adds HfO₂ to HfO₂, which should shift nothing, yet its vacuum step lies 0.26 ± 0.05 V from that of the stack with no layer, for an unknown cause. So the zero of these shifts is unsure by about that much, and those from the blank were mostly more negative than the measured ones. This layer's mean shift is negative from the blank and positive from the stack with no layer, so the calculation doesn't show which way it moves a threshold.", "threshold_shift_of_all_cells_V": {"mean": -0.218, "standard_error": 0.084, "cells": 128, "mean_from_the_stack_with_no_layer": 0.047}, "r2SCAN": {"vacuum_step_hafnia_less_silica_eV": -1.538, "slab_gap_eV": 2.138, "highest_filled_state_shares": {"O": 0.94, "Si": 0.05, "Hf": 0.0, "W": 0.0, "Mg": 0.01}, "lowest_empty_state_shares": {"O": 0.37, "Si": 0.0, "Hf": 0.07, "W": 0.54, "Mg": 0.01}, "threshold_shift_V": 0.393, "largest_force_left_eV_per_angstrom": 0.06, "dopants": {"Mg": {"effective_coordination_number": 4.57, "oxygen_bond_angstrom": 2.049, "share_of_its_oxygens_on_Si": 0.47, "share_of_its_oxygens_on_Hf": 0.47}, "W": {"effective_coordination_number": 4.7, "oxygen_bond_angstrom": 1.844, "share_of_its_oxygens_on_Si": 0.26, "share_of_its_oxygens_on_Hf": 0.47}}, "Si_O_Si_bridges": 42, "oxygens_on_one_Si": 12, "O_O_bonds": 0}, "structure_from_the_learned_potentials": {"cell_angstrom": [10.5, 10.5, 29.0], "elements": "O O O O O O O O O Si O O Si Si O Si Si Si O O O O O O O Si O O O O O Si O O O O O O O O O O Si Si Si O Si O O O Si O O O Si Si O O Si Si Si O Si O Si Si O O Si O Si Si O Hf O O Hf Hf Hf O O Hf Hf O O O O Hf O O O O Hf Hf Hf Hf Hf O O O O Hf Hf O O O Hf O Hf O O O Hf Hf O O Hf O O Hf O Hf O O O Hf Hf O O O O O O Hf O O O O O O O O O O O O O O O O W O W O O Mg O O Mg O W O O O O Mg W Mg", "tags": "011011101101010001010010001001110010000111001101111111010001000001001111211122121221111211221111112221122222122211212222221212211111221222121111111111111111111111111111", "positions_angstrom": [[2.528, 2.356, 7.607], [2.852, 7.798, 10.619], [9.699, 10.455, 10.857], [9.384, 2.866, 5.334], [2.27, 5.407, 9.936], [0.38, 6.471, 11.756], [9.311, 9.977, 13.545], [5.701, 1.542, 7.992], [3.952, 2.065, 9.883], [2.873, 6.714, 9.353], [9.777, 0.232, 5.604], [9.588, 7.99, 9.971], [1.121, 2.605, 8.381], [9.526, 0.61, 12.352], [4.651, 5.591, 5.064], [5.046, 5.304, 8.219], [5.757, 1.38, 6.379], [9.113, 9.486, 9.636], [10.267, 6.33, 7.42], [8.236, 1.596, 12.355], [6.161, 8.542, 7.722], [0.676, 4.146, 8.224], [4.205, 8.967, 12.345], [8.3, 8.687, 6.052], [2.06, 7.514, 8.205], [2.782, 2.344, 5.988], [2.572, 2.3, 12.042], [6.246, 7.569, 5.279], [6.214, 5.723, 7.187], [7.492, 9.673, 9.721], [2.642, 10.459, 10.786], [9.662, 6.582, 10.792], [2.756, 3.814, 5.3], [6.211, 10.37, 5.905], [6.433, 1.974, 10.514], [10.495, 1.789, 7.54], [9.468, 9.701, 8.058], [2.093, 6.323, 5.895], [4.251, 1.66, 5.766], [4.856, 9.43, 9.823], [1.276, 2.014, 9.858], [6.486, 7.395, 10.272], [6.706, 8.83, 6.225], [8.045, 3.649, 5.921], [3.626, 9.186, 10.85], [6.052, 5.704, 12.406], [3.29, 5.213, 5.883], [6.748, 8.303, 12.787], [2.385, 6.543, 13.85], [4.481, 6.6, 9.006], [2.63, 1.568, 10.613], [5.549, 4.018, 9.076], [5.948, 0.367, 12.671], [8.417, 6.725, 11.918], [1.117, 7.121, 6.934], [6.658, 1.714, 12.09], [1.428, 1.684, 5.34], [7.371, 4.934, 5.092], [9.78, 4.975, 8.186], [1.033, 5.791, 14.3], [6.162, 5.963, 5.581], [6.855, 2.518, 5.944], [9.676, 9.382, 6.488], [8.59, 4.231, 7.36], [10.389, 1.69, 5.908], [6.231, 8.719, 9.332], [3.717, 4.89, 7.413], [0.492, 8.458, 6.242], [5.535, 9.386, 13.132], [9.315, 5.402, 9.697], [5.412, 2.417, 9.33], [6.809, 6.942, 11.782], [3.564, 9.007, 23.936], [9.399, 6.326, 16.285], [10.454, 5.276, 20.159], [9.729, 4.662, 17.523], [1.815, 2.607, 23.505], [1.816, 7.856, 23.503], [6.31, 5.423, 16.4], [7.067, 6.566, 23.872], [3.546, 0.066, 20.258], [3.564, 5.192, 22.405], [5.315, 7.855, 23.504], [1.086, 4.301, 13.539], [3.747, 4.766, 12.02], [5.414, 2.144, 18.713], [8.275, 8.486, 15.714], [0.069, 10.442, 22.405], [0.111, 0.144, 20.238], [3.142, 2.56, 17.159], [0.063, 3.757, 23.929], [5.314, 9.322, 22.116], [1.82, 1.112, 19.762], [5.37, 10.222, 19.527], [1.763, 6.104, 19.757], [0.951, 3.716, 17.192], [7.136, 1.771, 16.945], [0.893, 5.394, 15.9], [0.066, 6.568, 23.872], [3.566, 1.317, 23.878], [1.816, 4.071, 22.114], [9.128, 0.029, 15.624], [6.363, 9.01, 16.266], [8.817, 9.326, 22.112], [1.817, 1.344, 21.924], [8.818, 6.597, 21.918], [8.815, 2.605, 23.498], [0.066, 9.009, 23.93], [8.652, 4.728, 19.248], [7.062, 3.755, 23.925], [5.312, 1.343, 21.918], [7.066, 1.316, 23.869], [8.875, 0.989, 19.582], [5.427, 6.374, 19.784], [5.315, 6.594, 21.92], [7.007, 5.28, 20.301], [5.313, 2.606, 23.499], [8.814, 4.074, 22.11], [8.821, 1.346, 21.916], [0.065, 5.191, 22.403], [1.818, 6.593, 21.92], [7.065, 10.439, 22.403], [2.24, 4.803, 18.299], [3.565, 3.758, 23.931], [5.415, 7.277, 16.588], [7.064, 5.191, 22.403], [3.565, 10.44, 22.409], [1.064, 2.581, 15.546], [7.18, 0.114, 20.253], [6.254, 3.41, 16.373], [8.884, 1.947, 16.019], [5.73, 10.397, 17.591], [1.818, 9.32, 22.112], [8.816, 7.858, 23.5], [1.903, 7.911, 19.004], [3.565, 6.566, 23.875], [0.066, 1.316, 23.875], [5.313, 4.072, 22.109], [3.625, 5.662, 20.324], [7.066, 9.007, 23.929], [7.829, 5.766, 15.24], [2.531, 0.975, 14.391], [7.706, 5.996, 17.898], [8.188, 2.781, 18.942], [3.138, 2.828, 19.897], [0.538, 10.027, 16.192], [10.382, 7.77, 17.41], [10.193, 6.778, 14.394], [5.47, 8.266, 19.398], [4.936, 5.518, 14.759], [4.821, 4.366, 13.301], [5.118, 9.035, 14.663], [4.088, 3.308, 18.482], [2.135, 10.411, 18.047], [6.014, 2.978, 12.914], [8.816, 7.95, 13.608], [2.566, 8.114, 16.3], [0.251, 1.55, 12.929], [2.18, 5.958, 11.797], [5.018, 4.935, 18.259], [1.401, 8.771, 17.4], [8.559, 0.18, 17.825], [3.538, 3.366, 14.145], [0.623, 2.268, 18.614], [7.054, 0.325, 15.485], [2.037, 0.967, 16.285], [1.754, 2.434, 13.71], [3.883, 7.262, 15.017]]}, "structure_after_r2SCAN": {"cell_angstrom": [10.5, 10.5, 29.0], "elements": "O O O O O O O O O Si O O Si Si O Si Si Si O O O O O O O Si O O O O O Si O O O O O O O O O O Si Si Si O Si O O O Si O O O Si Si O O Si Si Si O Si O Si Si O O Si O Si Si O Hf O O Hf Hf Hf O O Hf Hf O O O O Hf O O O O Hf Hf Hf Hf Hf O O O O Hf Hf O O O Hf O Hf O O O Hf Hf O O Hf O O Hf O Hf O O O Hf Hf O O O O O O Hf O O O O O O O O O O O O O O O O W O W O O Mg O O Mg O W O O O O Mg W Mg", "tags": "011011101101010001010010001001110010000111001101111111010001000001001111211122121221111211221111112221122222122211212222221212211111221222121111111111111111111111111111", "positions_angstrom": [[2.528, 2.356, 7.607], [2.865, 7.79, 10.618], [9.731, 10.458, 10.829], [9.384, 2.866, 5.334], [2.276, 5.396, 9.912], [0.402, 6.444, 11.741], [9.373, 9.951, 13.507], [5.701, 1.542, 7.992], [3.962, 2.049, 9.86], [2.876, 6.713, 9.351], [9.777, 0.232, 5.604], [9.606, 7.987, 9.979], [1.121, 2.605, 8.381], [9.56, 0.596, 12.328], [4.651, 5.591, 5.064], [5.046, 5.304, 8.219], [5.757, 1.38, 6.379], [9.127, 9.48, 9.632], [10.267, 6.33, 7.42], [8.259, 1.566, 12.34], [6.161, 8.542, 7.722], [0.676, 4.146, 8.224], [4.224, 8.962, 12.344], [8.3, 8.687, 6.052], [2.06, 7.514, 8.205], [2.782, 2.344, 5.988], [2.605, 2.287, 12.007], [6.246, 7.569, 5.279], [6.214, 5.723, 7.187], [7.508, 9.662, 9.73], [2.653, 10.443, 10.775], [9.678, 6.571, 10.784], [2.756, 3.814, 5.3], [6.211, 10.37, 5.905], [6.445, 1.968, 10.505], [10.495, 1.789, 7.54], [9.468, 9.701, 8.058], [2.093, 6.323, 5.895], [4.251, 1.66, 5.766], [4.874, 9.416, 9.83], [1.281, 2.001, 9.851], [6.514, 7.375, 10.249], [6.706, 8.83, 6.225], [8.045, 3.649, 5.921], [3.64, 9.175, 10.85], [6.04, 5.762, 12.432], [3.29, 5.213, 5.883], [6.791, 8.34, 12.737], [2.445, 6.472, 13.817], [4.484, 6.598, 9.006], [2.644, 1.549, 10.584], [5.556, 4.018, 9.074], [5.945, 0.383, 12.672], [8.435, 6.707, 11.912], [1.117, 7.121, 6.934], [6.684, 1.706, 12.075], [1.428, 1.684, 5.34], [7.371, 4.934, 5.092], [9.78, 4.975, 8.186], [1.082, 5.743, 14.275], [6.162, 5.963, 5.581], [6.855, 2.518, 5.944], [9.676, 9.382, 6.488], [8.59, 4.231, 7.36], [10.389, 1.69, 5.908], [6.247, 8.712, 9.33], [3.717, 4.89, 7.413], [0.492, 8.458, 6.242], [5.562, 9.389, 13.116], [9.31, 5.398, 9.692], [5.422, 2.417, 9.324], [6.831, 6.959, 11.772], [3.655, 8.926, 23.87], [9.448, 6.258, 16.251], [10.552, 5.193, 20.105], [9.787, 4.588, 17.488], [1.906, 2.526, 23.44], [1.907, 7.775, 23.437], [6.37, 5.343, 16.355], [7.158, 6.485, 23.806], [3.624, -0.013, 20.207], [3.655, 5.111, 22.339], [5.406, 7.774, 23.438], [1.116, 4.262, 13.499], [3.81, 4.697, 11.939], [5.485, 2.075, 18.666], [8.353, 8.426, 15.669], [0.16, 10.361, 22.339], [0.202, 0.058, 20.182], [3.226, 2.477, 17.095], [0.154, 3.676, 23.863], [5.405, 9.241, 22.05], [1.905, 1.03, 19.701], [5.459, 10.148, 19.494], [1.856, 6.03, 19.694], [1.0, 3.647, 17.152], [7.175, 1.701, 16.908], [0.94, 5.327, 15.866], [0.157, 6.487, 23.806], [3.657, 1.236, 23.812], [1.907, 3.99, 22.048], [9.195, -0.009, 15.591], [6.447, 8.942, 16.232], [8.908, 9.245, 22.046], [1.908, 1.263, 21.858], [8.909, 6.516, 21.852], [8.906, 2.524, 23.433], [0.157, 8.928, 23.864], [8.733, 4.654, 19.214], [7.153, 3.674, 23.859], [5.403, 1.262, 21.852], [7.157, 1.235, 23.803], [8.975, 0.92, 19.519], [5.514, 6.298, 19.715], [5.406, 6.513, 21.854], [7.083, 5.203, 20.246], [5.404, 2.524, 23.433], [8.906, 3.993, 22.045], [8.912, 1.265, 21.85], [0.156, 5.11, 22.338], [1.909, 6.512, 21.854], [7.156, 10.358, 22.337], [2.317, 4.727, 18.232], [3.656, 3.677, 23.866], [5.497, 7.212, 16.552], [7.155, 5.11, 22.338], [3.656, 10.359, 22.343], [1.121, 2.516, 15.513], [7.281, 0.034, 20.193], [6.277, 3.329, 16.328], [8.926, 1.9, 15.986], [5.804, 10.32, 17.565], [1.909, 9.239, 22.046], [8.908, 7.777, 23.434], [1.99, 7.84, 18.95], [3.656, 6.485, 23.81], [0.156, 1.235, 23.81], [5.404, 3.991, 22.043], [3.715, 5.571, 20.259], [7.157, 8.926, 23.863], [7.893, 5.677, 15.198], [2.579, 0.928, 14.321], [7.769, 5.921, 17.856], [8.264, 2.715, 18.916], [3.204, 2.755, 19.829], [0.604, 9.972, 16.155], [10.442, 7.706, 17.373], [10.258, 6.741, 14.375], [5.56, 8.194, 19.364], [4.959, 5.449, 14.761], [4.849, 4.345, 13.262], [5.181, 8.996, 14.647], [4.16, 3.237, 18.417], [2.223, 10.338, 17.988], [6.069, 2.985, 12.9], [8.899, 7.925, 13.584], [2.621, 8.046, 16.237], [0.28, 1.543, 12.894], [2.199, 5.881, 11.778], [5.09, 4.87, 18.195], [1.464, 8.7, 17.35], [8.624, 0.112, 17.772], [3.563, 3.342, 14.111], [0.672, 2.191, 18.578], [7.12, 0.257, 15.449], [2.121, 0.901, 16.222], [1.801, 2.4, 13.672], [3.949, 7.209, 14.984]]}, "run_times": ["melt and quench of 2 cells with the learned potential PET-MAD, 64 runs (168 atoms): 2,163 to 6,279 s each on 4 vCPUs (AMD EPYC, Intel Xeon).", "r²SCAN relaxation, 128 runs (168 atoms): 108 to 1,215 s each on 16 vCPUs (AMD EPYC, Intel Xeon).", "HSE06 single point, 4 runs (168 atoms): 489 to 774 s each on 16 vCPUs (AMD EPYC)."]}